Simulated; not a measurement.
{"formula": "CoCrSe2", "space_group": "Pmm2", "property": "Bader charges", "method": {"name": "r²SCAN+rVV10, with Bader's analysis of the density", "program": "our DFT code", "known_error": "In our tests on over 100 crystals, our DFT code's and VASP's mean charges of an element differed by 0.01 e in the median, and by about 0.3 e at most, in perchlorates, where our DFT code's match a calculation with all the electrons."}, "notes": ["A Bader charge is not an oxidation state: in a salt it's usually smaller, and in an alloy it also counts how the atoms share the space.", "Our own script averages the atoms' charges, and gives any maximum of the density on a bond between two like atoms of a non-metal or metalloid to those atoms.", "Electrons between the atoms, as in an electride, count as an atom's unless the density has a maximum there.", "The remaining notes are on the crystal's structure and ground state.", "Without a U, r²SCAN+rVV10 can turn an insulating sulfide or selenide with moments into a metal, as r²SCAN did GaV₄S₈ in our tests, though most such metals had no gap in HSE06 either.", "r²SCAN+rVV10 can give a metal moments that are too large, or that the real one lacks, and can choose the wrong order.", "r²SCAN puts the magnetic metals Cr, Fe and Co too low in energy beside many of their compounds, so this crystal's energy above the hull may be too high."], "values": {"mean_charges_e": {"Co": 0.43, "Cr": 1.03, "Se": -0.73}, "mean_basin_volumes_Å3": {"Co": 13.4, "Cr": 11.9, "Se": 28.5}}, "structure": {"cell": {"a": 3.852, "b": 3.874, "c": 5.521}, "sites": [["Co", "1a", 0, 0, 0], ["Cr", "1d", 0.5, 0.5, 0.0043], ["Se", "1b", 0, 0.5, 0.7425], ["Se", "1c", 0.5, 0, 0.264]], "relaxed_in": "r²SCAN+rVV10", "starting_structure": "a calculated one from the Alexandria database"}, "ground_state": {"method": "r²SCAN+rVV10", "program": "our DFT code", "energy_above_hull_meV_per_atom": 179, "magnetic_order": "antiferromagnetic"}, "notes_on_the_results": {"notes": ["The remaining notes are on the crystal's structure and ground state.", "The crystal's structure is within 0.1 Å of space group P-4m2.", "The crystal's relaxation began in space group Pm with 4 atoms in the primitive cell, and ended within 0.03 Å of the higher symmetry of space group Pmm2."]}, "run_times": {"this_property": ["Our DFT code, r²SCAN+rVV10 single point with Bader charges (8 atoms, 1,350 k-points, spin-polarised): 73 s on 16 vCPUs (AMD EPYC)."]}}